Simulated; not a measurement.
{"step": "Ti(HF)NF2* → TiNF2* + HF*", "face": "TiN(100)", "about": "Part of a network of reactions for the thermal atomic layer deposition of TiN on itself. The slab was cut from the crystal at rev-vdW-DF2's lattice (a = 4.230 Å), and is 6.4 Å thick, with its lowest 50% of atoms held and N and Ti outermost. In rev-vdW-DF2 it had the lowest surface energy of 6 endings with the film's own formula, of 6 low-index faces that aren't polar, each in its smallest cell. In rev-vdW-DF2's tests of this slab with Cl, CO and an adatom, a finer k-mesh than the energies' moved an energy of adsorption by up to 0.03 eV (1.4%), a wider cell (where the site was the same) by 0.010 eV (0.5%), and more held layers by 0.12 eV (6.2%), where the percentages are of those energies' mean size. Its low work function can bring the program's warning of density in the vacuum, but 7.5 Å more vacuum moved the energies of NH₃, NH₂ and Br by under 0.001 eV (0.1% of their binding). Vibrations are taken on a rigid slab, so by the reduced mass the stretch of a bond to one of its N, other than H's, can be a quarter or more too low.", "method": "Plane-wave PAW DFT in our DFT code. rev-vdW-DF2 made the structures and vibrations, from starts that learned potentials proposed, and r²SCAN+rVV10, optB88-vdW and RPBE are single points on those structures. optB88-vdW is close kin to rev-vdW-DF2, so their agreement shows little, and RPBE has no dispersion, so it binds large fragments too weakly. A star marks what is adsorbed. Each fragment is alone in its cell on a clean face, where a film that grows is crowded and rough. Energies are electronic, with no zero-point energy unless they say so. The slab is Ti48N48, with its lowest 48 atoms held, in a cell of 1.07 nm² by 22.5 Å, with a dipole correction. Its k-mesh is 2×2 shifted for structures and 3×3 for energies, which are extrapolated from a Gaussian smearing of 0.2 eV. Each energy had a search for lower electronic states. rev-vdW-DF2's also tested for a magnet, and the other methods have spin only where it found one. Wavenumbers are with the slab held still, so by the reduced mass the stretch of a bond to one of its atoms is too low, by up to about half where that atom is much the lighter. Reactants and products are each at their lowest found, and apart, from runs that aren't among those timed here. Atoms count as bonded within 1.22 times the sum of their covalent radii plus 0.1 Å, and hollows of different stacking aren't told apart.", "search": "The learned potential PET-MAD began 18 scans and 40 guesses with the bonds half made, and refined the lowest, which it also tried at 24 other places. Another learned potential climbed from 32 copies of the lowest tops. DFT tried 3 of the lowest paths, and a lower one may exist. Moves between sites and conformers are taken to be faster than the step. One calculator jumped between all these structures, which is the likely cause of any warning on its trajectory's energy.", "known_errors": ["Against 15 barriers of small molecules on Ru, Rh, Ir and NiAl, derived from measurements (three are those of functionals that match molecular beams, one of them RPBE), the mean absolute error was 0.41 eV (46% of the mean size) in rev-vdW-DF2, 0.50 (55%) in r²SCAN+rVV10, 0.35 (39%) in optB88-vdW and 0.16 (18%) in RPBE. On average rev-vdW-DF2 put the 7 from the gas 0.56 eV (77%) too low, the 5 splittings on the surface 0.29 eV (31%) too low and the 3 recombinations 0.28 eV (22%) too high. In rev-vdW-DF2, 29 differences between them of over 0.2 eV (0.87 on average) were 58% off, and 86% had the right sign. So rev-vdW-DF2 missed our pass mark (0.2 eV and 25%, with differences under 50% off and 85% right in sign). RPBE met it. Trends between faces are barely tested. No measured case had a halogen, a precursor or a large ligand, or was on Mo or a silicide.", "In all 26 whole reactions that were checked against tabulated enthalpies (of metal halides, carbonyls and RuO₄), all four methods put the way from the gaseous precursor to the film too far uphill, by a mean 1.6 to 1.9 eV a molecule (47% to 57% of the mean size). Their spread doesn't show this error, and how it's shared among the steps is unknown.", "A random 162 steps were searched again on PET-MAD alone, about three times as hard and from another seed. In rev-vdW-DF2 its top was over 0.1 eV lower (about 14% of a typical barrier) in 24, and that much higher in 11. Only 10 of the lower ones were converged saddles that lead to the products, and those were at most 0.5 eV lower.", "As a test of the program alone, VASP made r²SCAN+rVV10 single points on the same structures for 1099 steps of smaller fragments without spin. Its barriers differed from our DFT code's by a mean 0.004 eV (0.6% of their mean size), and by at most 0.03."], "outcome": "The top is a saddle that was converged on DFT's forces, with a negative curvature along its mode. DFT relaxations from its two sides gave the structures before and after it. Those could stop at 0.05 eV/Å, so either may be a shelf and no true minimum. The Ti–F distance is already 2.55 Å in the minimum before this saddle, as such a bond is stretched in the reactant too. DFT also followed that first stretch, and its top lies 0.11 eV lower in rev-vdW-DF2.", "top_above_the_reactants_eV": {"rev-vdW-DF2": 0.18, "r²SCAN+rVV10": 0.26, "optB88-vdW": 0.18, "RPBE": 0.01, "range": "0.25 eV, 159% of their mean size (0.08 eV without RPBE)"}, "rates": {"about": "By transition-state theory, at kT/h over the highest in free energy of the top and the two sides, with no tunnelling, diffusion or count of equivalent paths. Where two fragments meet, a constant is per site, and is to be multiplied by both coverages. The adsorbate's atoms vibrate harmonically on a rigid slab, with imaginary modes and those under 50 cm⁻¹ raised to that, which understates the entropy of what is loosely bound.", "°C": [200, 300, 400], "forward": {"rev-vdW-DF2_zero_point_change_to_the_top_eV": 0.0, "rev-vdW-DF2_prefactor_over_the_top_at_300_°C_per_s": "9.7e+12", "log10_rate_constant_per_s": {"rev-vdW-DF2": [11.0, 11.4, 11.7], "r²SCAN+rVV10": [10.2, 10.7, 11.1], "optB88-vdW": [11.1, 11.4, 11.7], "RPBE": [12.9, 12.9, 13.0], "range": [2.7, 2.2, 1.9], "range_without_RPBE": [0.9, 0.7, 0.6]}}}, "in_rev-vdW-DF2": {"apart": {"Ti(HF)NF2*": "Ti to 1 N and 4 Ti; F to 1 Ti (×3); N to 1 Ti", "TiNF2*": "Ti to 1 N and 4 Ti; F to 1 Ti (×2); N to 1 Ti"}, "along_the_path": {"before": {"eV_against_the_top_on_the_structures_mesh": -0.17, "parting_Ti1–F2_Å": 2.55, "bonded": "Ti to 1 N and 4 Ti; F to 1 Ti (×3); N to 1 Ti"}, "top": {"eV_against_the_top_on_the_structures_mesh": 0.0, "parting_Ti1–F2_Å": 3.69, "bonded": "Ti to 1 N and 4 Ti; F to 1 Ti (×2); N to 1 Ti"}, "after": {"eV_against_the_top_on_the_structures_mesh": -0.11, "parting_Ti1–F2_Å": 4.36, "bonded": "Ti to 1 N and 4 Ti; F to 1 Ti (×2); N to 1 Ti"}}, "at_the_top": {"bonds_to_the_slab_Å": {"Ti1–N(s)": [1.96], "Ti1–Ti(s)": [2.75, 2.99, 3.08, 3.27], "F4–Ti(s)": [2.37], "F5–Ti(s)": [2.17], "N6–Ti(s)": [1.9]}, "own_bonds_Å": {"F2–H3": 0.96, "Ti1–F4": 1.98, "Ti1–F5": 1.94, "Ti1–N6": 1.72}, "bader_charge_e": -0.88, "bader_charges_e": {"Ti1": 1.84, "F2": -0.77, "H3": 0.71, "F4": -0.77, "F5": -0.75, "N6": -1.15}, "work_function_eV": {"clean": 3.17, "with_it": 4.0}, "d_band_centre_of_the_bonded_atoms_when_clean_eV": 0.79, "largest_move_of_a_slab_atom_Å": 0.3, "wavenumbers_cm-1": "30i 54 105 134 151 168 198 232 257 298 308 436 523 571 696 798 851 3331", "structure_Å": "Ti1 0.00 0.00 2.02; F2 -1.09 -3.46 2.66; H3 -1.45 -2.59 2.48; F4 -1.70 -0.99 2.23; F5 1.94 -0.01 2.10; N6 -0.41 1.66 2.01; Ti(s) -2.15 -0.68 -0.08; Ti(s) 0.43 -2.40 -0.17; Ti(s) -0.45 1.95 0.13; Ti(s) 2.16 0.19 -0.05; N(s) 0.00 -0.25 0.07"}}, "notes": ["HF* has no energy, as it relaxed to F* + H*."], "doubts": ["Some of these results are doubtful; see the notes after them."], "notes_on_the_results": {"doubts": ["No minimum was found for HF on this face, so the barrier leaves out the products. With HF as a gas they lie 0.67 eV above the reactants in rev-vdW-DF2, and 0.49 eV above this top, so freeing it takes at least that much more."]}, "run_times": ["a search for a fragment's poses with the learned potential PET-MAD (102 atoms): 1,265 s on 16 vCPUs (Intel Xeon).", "a search for a step's saddles with the learned potential PET-MAD (102 atoms): 1,060 s on 16 vCPUs (AMD EPYC).", "rev-vdW-DF2 search for a saddle and its ends in our DFT code, with the learned potential PET-MAD choosing the steps, 3 runs (102 atoms): 400 to 733 s each on 16 vCPUs (AMD EPYC).", "rev-vdW-DF2 relaxation of a slab in our DFT code (96 atoms): 72 s on 16 vCPUs (Intel Xeon).", "rev-vdW-DF2 single point on a slab in our DFT code, with a search for lower electronic states, 3 runs (96 to 102 atoms): 50 to 796 s each on 16 vCPUs (AMD EPYC, Intel Xeon).", "r²SCAN+rVV10 single point on a slab in our DFT code, with a search for lower electronic states, 2 runs (96 to 102 atoms): 131 to 680 s each on 16 vCPUs (AMD EPYC, Intel Xeon).", "optB88-vdW single point on a slab in our DFT code, with a search for lower electronic states, 2 runs (96 to 102 atoms): 105 to 122 s each on 16 vCPUs (Intel Xeon).", "RPBE single point on a slab in our DFT code, with a search for lower electronic states, 2 runs (96 to 102 atoms): 47 to 83 s each on 16 vCPUs (Intel Xeon).", "searches for saddles and their ends with a learned potential, and not DFT (102 atoms): 21 s on one shared H100.", "rev-vdW-DF2 force constants of an adsorbate by finite differences in our DFT code (102 atoms): 1,362 s on 16 vCPUs (Intel Xeon)."]}